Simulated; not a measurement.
{"formula": "NbV2Mo2", "space_group": "R-3m", "property": "optical response and colour of a metal", "method": {"name": "r²SCAN", "program": "dft", "known_error": "In our tests on 21 metals, its reflectance near 633 nm missed the measured one by 4 percentage points in the median, but by 19 to 28 in copper, TiN and AuAl₂, and in an earlier test by 38 in VN."}, "notes": ["The spectrum is that of independent particles, without local fields or spin–orbit coupling. The free electrons' damping isn't calculated, but taken as 0.1 eV. The transitions between bands are smeared by 0.1 eV, and their lifetimes, which would smooth peaks and dips, are left out.", "A reflectance is a flat surface's at normal incidence, and the colour is that of its mirror reflection in daylight. They and ε are means over polarisations. The film is free-standing and has that mean ε, and the sunlight is AM1.5G. The sphere is far smaller than the wavelength, and a value for a range is a mean over photon energy. The dip is the lowest clear local minimum from 390 to 750 nm, and its place is only rough.", "The lowest plasmon is taken as the first energy at which ε₁ rises through zero with an ε₂ under 2, or under 5 if that zero is sharp. The strongest peak of energy loss can lie far higher. Over 8 eV ε₁ often grazes zero, so the plasmon can be many eV wide, and another zero could have counted. Its energy hasn't been tested against measurement."], "structure": {"cell": {"a": 4.348, "c": 13.849}, "sites": [["Nb", "3a", 0, 0, 0], ["V", "6c", 0, 0, 0.2038], ["Mo", "6c", 0, 0, 0.4043]], "relaxed_in": "r²SCAN", "starting_structure": "a calculated one from the Alexandria database"}, "values": {"unscreened_plasma_energy_of_free_electrons_eV": 5.28, "least_unscreened_plasma_energy_over_polarisations_eV": 5.22, "polarisation_of_plasmon_and_onset": "none, as they are those of the mean ε", "lowest_plasmon_eV": 11.08, "interband_onset_eV": null, "reflectance_percent": {"450 nm": 57, "550 nm": 61, "633 nm": 63, "650 nm": 63}, "permittivity_at_633_nm": {"ε1": -3.5, "ε2": 31}, "dip_in_reflectance": {"wavelength_nm": 410, "reflectance_percent": 53}, "interband_ε2": {"0.5 eV": 113, "0.75 eV": 94, "1 eV": 59, "1.25 eV": 39, "1.5 eV": 35, "2 eV": 30, "3 eV": 21, "5 eV": 14}, "plasmonic_quality_−ε1/ε2_at_633_nm": 0.11, "colour_CIELAB": {"L*": 82, "a*": 0, "b*": 4, "C*": 4}, "sunlight_absorbed_by_an_opaque_piece_percent": 33, "daylight_through_a_10_nm_film_percent": 15, "width_of_hyperbolic_range_eV": 0.0, "absorption_of_a_small_sphere_in_water_um2_per_um3": {"400 to 700 nm": 11, "700 to 1350 nm": 3.4}, "mean_interband_ε2_from_800_to_2500_nm": 65}, "ground_state": {"method": "r²SCAN", "program": "dft", "energy_above_hull_meV_per_atom": 32, "magnetic_order": "none"}, "notes_on_the_results": {"notes": ["The free electrons' plasma energy is 5.28 eV (5.2 across c and 5.4 along c). The mean ε₁ first rises through zero at 2.90 eV, but with an ε₂ of 21 that is too damped to count as a plasmon. The lowest zero that is sharp, or has little loss, is the plasmon at 11.08 eV.", "Up to 8 eV, the mean ε₂ of the transitions between bands has local peaks of 28 at 4.1 eV and 4.1 at 7.7 eV. It is already over 1 at 0.3 eV, the lowest energy that is looked at, so no onset is given. A clear window, in which it stays under 1 just above the plasmon, is looked for only where the plasmon lies under 5 eV.", "The absorption of a small sphere of it in water has no strong, clear peak between 0.5 and 5 eV, but rises to 26 μm² per μm³ by 5 eV. The sphere's plasmon needs ε₁ near −3.5 and a small ε₂.", "From 3.42 eV to 3.99 eV, ε₁ is negative for one polarisation and positive for another. But to count as hyperbolic it has to be larger in size than ε₂ in both, and no such range is 0.05 eV wide. Within that stretch it comes nearest at 3.82 eV, where ε is 1.7 + 26i across c and −1.7 + 24i along c."]}, "run_times": {"this_property": ["r²SCAN single point with independent-particle optics (5 atoms, 800 k-points, 84 bands, k·p interpolation between the k-points): 58 s on 4 vCPUs (AMD EPYC)."]}}